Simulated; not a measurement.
{"formula": "RbK2Bi", "space_group": "Fm-3m", "property": "orbital make-up of the electronic states", "method": {"name": "r²SCAN+rVV10, with Löwdin's projections of the states", "program": "our DFT code", "known_error": "In our tests on 61 crystals, our DFT code and VASP agreed within 0.05 eV on a centre and 1 point on a share nine times in ten, but another choice of orbitals often changes a share by 10 to 60% of itself, and typically moves a centre by 0.1 eV, or by 0.3 for an early metal's d and 0.7 for a metal's p."}, "notes": ["Our DFT code projects the states on free atoms' orbitals, made orthogonal by Löwdin's method, and our own script averages over energy, so counts and shares are approximate.", "A shell's centre is the mean energy of the middle 80% of its filled states, over all its element's atoms, and its marks are the means around their 10% and 90% points. Its count includes its share of the bonds, so a formally empty shell has one too.", "Energies are from the valence-band top, and states are counted down to −17 eV. A shell may have gaps between its marks, so its centre is a mean and needn't be a level. Weight in a distant band can pull a mark far out, and the centre too.", "The shares of the highest filled and the lowest empty state are means over any states that are degenerate with them. Those within 0.3 eV can differ, since a flatter band nearby can outweigh that state.", "These states are calculated without spin–orbit coupling, which would split Bi 6p and Rb 4p, and could mix or swap the make-up of the band edges.", "The remaining notes are on the crystal's structure and ground state.", "The ground state's two gaps alone don't show whether spin–orbit coupling has inverted the bands.", "Without spin–orbit coupling, the gap in r²SCAN+rVV10 of a compound of Pb, Bi or Po can be far wider than the real one, as it is in PbTe and Bi₂Te₃.", "With spin–orbit coupling a gap in r²SCAN+rVV10 is usually too narrow, unless the bands are inverted, so it needn't be nearer the real one than the gap without."], "caution": "Some of these results are doubtful; see the notes after them.", "structure": {"cell": {"a": 8.598}, "sites": [["Rb", "4a", 0, 0, 0], ["K", "8c", 0.25, 0.25, 0.25], ["Bi", "4b", 0.5, 0.5, 0.5]], "relaxed_in": "r²SCAN+rVV10", "starting_structure": "a calculated one from the Alexandria database"}, "values": {"filled_shells": {"Rb 4p": {"electrons_per_atom": 6.0, "centre_eV": -12.78, "lower_mark_eV": -12.8, "upper_mark_eV": -12.8}, "K 3p": {"electrons_per_atom": 6.0, "centre_eV": -14.79, "lower_mark_eV": -14.9, "upper_mark_eV": -14.7}, "Bi 6s": {"electrons_per_atom": 1.8, "centre_eV": -8.96, "lower_mark_eV": -9.0, "upper_mark_eV": -8.9}, "Bi 6p": {"electrons_per_atom": 4.8, "centre_eV": -0.39, "lower_mark_eV": -1.0, "upper_mark_eV": -0.1}}, "shares_within_0.3_eV_of_the_valence_band_top_percent": {"Bi 6p": 91, "the rest": 9}, "shares_within_0.3_eV_of_the_conduction_band_bottom_percent": {"Bi 6s": 21, "Bi 6p": 11, "the rest": 68}, "shares_of_the_highest_filled_state_percent": {"Bi 6p": 94, "the rest": 6}, "shares_of_the_lowest_empty_state_percent": {"Bi 6s": 24, "the rest": 76}}, "ground_state": {"method": "r²SCAN+rVV10", "program": "our DFT code", "energy_above_hull_meV_per_atom": 0, "magnetic_order": "none"}, "notes_on_the_results": {"notes": ["The highest energy at which Rb 4p holds most of the states is −12.71 eV, and the next band begins 3.60 eV above that. The highest energy at which K 3p holds most of the states is −14.71 eV, and the next band begins 1.90 eV above that.", "At the conduction-band bottom the band is so light that few k-points lie near it, so the shares within 0.3 eV of it may be off by 10 points.", "The rest of the states lies in shells that aren't named, such as most elements' outer s, or in no orbital, as between the atoms. At the conduction-band bottom it is so large that the named shells are a poor description. Most metals' empty p shells aren't projected on, so their neighbours' counts and shares take in part of that weight.", "The remaining notes are on the crystal's structure and ground state.", "An estimate puts this formula's other structure higher. It rests on a stored DFT result in VASP's r²SCAN+rVV10, shifted by a fit to the scale of our DFT code's r²SCAN+rVV10. Only the shift depends on a structure that a learned potential relaxed."]}, "run_times": {"this_property": ["Our DFT code, r²SCAN+rVV10 single point with density of states (4 atoms, 6×6×6 k-mesh, 11×11×11 k-mesh for the density of states): 21 s on 4 vCPUs (Intel Xeon)."]}}